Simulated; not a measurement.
{"material": "amorphous SiO₂/largely crystalline HfO₂ with an oxide layer of 75% B and 25% Zr", "family": "dipole layers between amorphous silica and largely crystalline hafnia", "design": {"dopant": "B", "codopant": "Zr", "share": 25}, "added_cations_1e14_per_cm2": {"B": 5.44, "Zr": 1.81}, "method": "Learned potentials made this structure. NEP89 quenched the two films, and PET-MAD relaxed them, and then, with every mass set to 25 u, melted the middle of the stack at 5000 K, held it at 3200 K for 4.5 ps, cooled it to 1400 K in 9 ps and then to 100 K, and relaxed it. r²SCAN at 500 eV (PAW, Γ point, dipole correction) then relaxed it for up to 12 steps, towards 0.12 eV/Å. Atoms tagged 0 stayed where the potentials put them, and those tagged 2 moved as one body. The undoped stacks' and crystalline oxides' values were calculated beforehand in the DFT code, with the same PAW files. A threshold shift is the vacuum step of a blank, which is the same stack with a layer of HfO₂, less this stack's.", "check_against_measurements": "This method missed its check: for six elements, differences between mean shifts were 0.32 V off, where 0.25 was allowed and predicting no change gives 0.44. That supports a large change's direction, and not its size. The other quantities are unchecked. No measured shift was compared for B. No measured shift was compared for Zr.", "limits": "There is no silicon channel, gate metal or fixed charge, and the layer was put at the interface by hand. The potentials have no explicit long-range electrostatics. PET-MAD's energies favour large dipoles more than r²SCAN's do, so it probably exaggerates differences between layers. The slab's free faces can set its gap. The melt's height is fixed by an assumed volume for each oxide, which the added thickness mostly repeats.", "note": "This is one small glass. Its step scatters from glass to glass by 0.6 to 1.2 V, depending on the layer, so only the mean of many is a prediction. A state's shares are as the DFT code divides it among the atoms, and another division would give other shares.", "zero_of_the_shifts": "The blank only adds HfO₂ to HfO₂, which should shift nothing, yet its vacuum step lies 0.26 ± 0.05 V from that of the stack with no layer, for an unknown cause. So the zero of these shifts is unsure by about that much, and those from the blank were mostly more negative than the measured ones. This layer's mean shift is negative from the blank and positive from the stack with no layer, so the calculation doesn't show which way it moves a threshold.", "threshold_shift_of_all_cells_V": {"mean": -0.006, "standard_error": 0.083, "cells": 126, "mean_from_the_stack_with_no_layer": 0.252}, "r2SCAN": {"vacuum_step_hafnia_less_silica_eV": 0.101, "slab_gap_eV": 3.297, "highest_filled_state_shares": {"O": 0.96, "Si": 0.0, "Hf": 0.04, "B": 0.0, "Zr": 0.0}, "lowest_empty_state_shares": {"O": 0.32, "Si": 0.02, "Hf": 0.02, "B": 0.02, "Zr": 0.62}, "threshold_shift_V": -0.875, "largest_force_left_eV_per_angstrom": 0.063, "dopants": {"B": {"effective_coordination_number": 2.92, "oxygen_bond_angstrom": 1.371, "share_of_its_oxygens_on_Si": 0.35, "share_of_its_oxygens_on_Hf": 0.41}, "Zr": {"effective_coordination_number": 4.48, "oxygen_bond_angstrom": 2.053, "share_of_its_oxygens_on_Si": 0.27, "share_of_its_oxygens_on_Hf": 0.36}}, "Si_O_Si_bridges": 44, "oxygens_on_one_Si": 8, "O_O_bonds": 0}, "structure_from_the_learned_potentials": {"cell_angstrom": [10.5, 10.5, 29.0], "elements": "O O O O O O Si O O O O Si O Si O O O O O O Si Si O O O Si O O Si Si O O Si O O O Si Si O O O Si O Si O Si O O O O O Si Si Si O O Si Si O Si O Si O Si O O O Si O O O Si O O O Hf O O O Hf Hf Hf O O O Hf Hf O O O O O O O O O O O Hf O O Hf O Hf O Hf O O Hf Hf O O Hf O O Hf Hf Hf O O O O O Hf Hf Hf O O O O O O Hf O O O Hf Hf O O Hf Hf O O O O B O O O O O O O O B B B O Zr B O O B Zr", "tags": "100011010110110101000100011010111101001101001011100110001101101100100010121122221211212212122221111112212112212121122112222121111212211211122212111111111111111111111", "positions_angstrom": [[0.642, 5.028, 12.977], [0.661, 9.747, 8.279], [6.392, 0.08, 6.014], [7.056, 6.276, 7.904], [9.576, 1.452, 11.967], [6.775, 4.607, 10.104], [3.548, 4.322, 8.526], [1.806, 1.121, 12.548], [1.014, 5.761, 5.656], [1.735, 8.978, 10.605], [6.906, 1.464, 11.828], [2.032, 4.522, 5.955], [3.401, 7.301, 11.569], [6.867, 9.432, 9.989], [0.21, 8.219, 6.161], [8.538, 2.212, 9.622], [8.786, 9.761, 7.004], [3.812, 5.478, 9.623], [6.623, 9.384, 8.429], [3.448, 2.837, 9.174], [7.683, 5.137, 8.835], [5.691, 0.392, 12.166], [4.848, 4.446, 7.557], [6.923, 8.059, 6.079], [3.56, 4.6, 5.304], [10.314, 6.342, 9.637], [5.396, 5.801, 11.835], [0.083, 6.417, 8.068], [1.586, 10.151, 9.521], [8.781, 2.547, 8.029], [7.239, 7.953, 10.511], [2.976, 4.714, 11.916], [2.279, 8.368, 12.004], [2.98, 9.576, 12.828], [0.452, 0.403, 5.901], [0.88, 3.18, 11.2], [10.4, 6.648, 6.458], [6.131, 1.59, 6.582], [1.038, 5.622, 10.392], [10.176, 7.23, 17.306], [1.228, 3.154, 5.506], [1.39, 4.613, 11.624], [7.602, 1.926, 7.141], [0.953, 1.858, 6.467], [9.914, 7.69, 10.461], [5.069, 4.354, 5.95], [8.918, 5.588, 9.788], [5.591, 9.996, 10.799], [3.019, 1.116, 15.229], [2.431, 1.623, 7.077], [10.278, 2.245, 7.522], [0.648, 1.636, 11.546], [8.304, 1.289, 10.957], [3.51, 1.493, 8.269], [5.62, 2.829, 5.63], [5.017, 1.381, 7.735], [8.578, 7.681, 11.374], [6.86, 5.141, 11.663], [8.871, 6.285, 5.971], [3.916, 5.828, 11.204], [0.782, 0.885, 10.14], [7.275, 6.494, 6.313], [8.073, 6.271, 12.097], [0.774, 6.365, 13.886], [2.263, 4.556, 7.567], [8.531, 4.134, 7.897], [8.196, 10.296, 10.329], [10.399, 9.663, 6.834], [6.222, 5.468, 5.558], [3.064, 0.186, 9.078], [1.147, 7.631, 12.918], [7.186, 9.444, 6.894], [5.438, 1.229, 17.995], [3.986, 10.25, 23.684], [4.378, 8.883, 18.902], [8.663, 8.293, 16.681], [9.222, 2.604, 21.683], [7.482, 7.81, 23.639], [7.488, 10.253, 23.687], [5.733, 3.851, 23.267], [5.574, 2.684, 19.524], [7.484, 1.193, 22.162], [9.75, 6.38, 14.481], [3.931, 3.89, 19.802], [3.983, 2.557, 23.634], [0.408, 0.482, 18.096], [3.988, 6.438, 22.161], [9.235, 0.074, 21.873], [0.785, 6.801, 19.904], [3.982, 5.001, 23.692], [9.242, 9.852, 17.913], [2.228, 2.597, 21.682], [0.488, 4.997, 23.696], [9.23, 7.851, 21.681], [5.737, 0.074, 21.87], [7.419, 1.435, 19.791], [7.231, 7.909, 13.983], [2.823, 7.143, 17.823], [0.386, 5.696, 18.333], [3.811, 6.496, 20.09], [0.343, 4.088, 19.802], [5.737, 9.102, 23.259], [5.731, 2.601, 21.679], [3.936, 5.427, 18.399], [7.483, 5.002, 23.696], [9.09, 3.099, 19.548], [4.094, 6.056, 16.086], [0.478, 2.555, 23.637], [9.232, 3.852, 23.271], [2.478, 7.979, 19.602], [5.736, 5.322, 21.877], [2.09, 4.558, 18.041], [7.485, 6.441, 22.167], [1.193, 0.011, 16.321], [0.561, 1.517, 19.941], [2.238, 9.099, 23.259], [0.489, 6.435, 22.164], [3.725, 0.174, 18.529], [3.456, 9.774, 16.623], [2.244, 7.846, 21.675], [7.477, 2.559, 23.639], [3.992, 7.808, 23.632], [9.236, 5.325, 21.884], [4.682, 8.009, 16.943], [3.984, 1.188, 22.159], [7.057, 5.019, 17.559], [7.448, 1.69, 16.188], [1.844, 9.828, 19.024], [9.056, 4.797, 18.141], [0.493, 7.806, 23.631], [7.156, 4.001, 19.426], [2.236, 5.319, 21.874], [9.236, 9.104, 23.264], [9.349, 1.893, 18.007], [1.94, 6.285, 15.002], [0.486, 10.246, 23.69], [7.511, 0.592, 17.826], [2.071, 3.009, 19.598], [5.726, 6.487, 18.032], [2.233, 0.071, 21.87], [0.484, 1.187, 22.164], [2.234, 3.851, 23.267], [5.241, 3.852, 17.623], [5.737, 7.85, 21.675], [5.155, 8.361, 15.012], [5.566, 2.62, 15.104], [3.006, 0.441, 12.634], [6.113, 9.905, 13.396], [2.962, 4.158, 15.274], [4.225, 1.059, 12.425], [7.161, 4.299, 13.003], [3.938, 1.376, 20.111], [6.834, 9.205, 17.235], [7.399, 4.048, 15.69], [9.021, 9.156, 14.922], [8.456, 8.675, 13.82], [3.017, 5.519, 15.435], [6.812, 2.732, 15.61], [7.636, 6.522, 16.239], [3.879, 2.663, 16.112], [6.064, 8.752, 14.146], [2.484, 1.856, 17.894], [8.937, 8.738, 12.558], [2.505, 0.097, 15.979], [7.902, 5.689, 14.364]]}, "structure_after_r2SCAN": {"cell_angstrom": [10.5, 10.5, 29.0], "elements": "O O O O O O Si O O O O Si O Si O O O O O O Si Si O O O Si O O Si Si O O Si O O O Si Si O O O Si O Si O Si O O O O O Si Si Si O O Si Si O Si O Si O Si O O O Si O O O Si O O O Hf O O O Hf Hf Hf O O O Hf Hf O O O O O O O O O O O Hf O O Hf O Hf O Hf O O Hf Hf O O Hf O O Hf Hf Hf O O O O O Hf Hf Hf O O O O O O Hf O O O Hf Hf O O Hf Hf O O O O B O O O O O O O O B B B O Zr B O O B Zr", "tags": "100011010110110101000100011010111101001101001011100110001101101100100010121122221211212212122221111112212112212121122112222121111212211211122212111111111111111111111", "positions_angstrom": [[0.647, 5.211, 13.06], [0.661, 9.747, 8.279], [6.392, 0.08, 6.014], [7.056, 6.276, 7.904], [9.56, 1.483, 11.931], [6.76, 4.635, 10.108], [3.548, 4.322, 8.526], [1.758, 1.17, 12.5], [1.014, 5.761, 5.656], [1.626, 9.111, 10.631], [6.868, 1.619, 11.755], [2.032, 4.522, 5.955], [3.303, 7.386, 11.504], [6.808, 9.515, 9.991], [0.21, 8.219, 6.161], [8.546, 2.253, 9.612], [8.786, 9.761, 7.004], [3.762, 5.503, 9.602], [6.623, 9.384, 8.429], [3.448, 2.837, 9.174], [7.683, 5.137, 8.835], [5.638, 0.57, 12.094], [4.848, 4.446, 7.557], [6.923, 8.059, 6.079], [3.56, 4.6, 5.304], [10.275, 6.392, 9.638], [5.354, 5.947, 11.748], [0.083, 6.417, 8.068], [1.552, 10.245, 9.513], [8.781, 2.547, 8.029], [7.138, 8.046, 10.55], [2.947, 4.802, 11.922], [2.235, 8.487, 11.99], [3.015, 9.684, 12.766], [0.452, 0.403, 5.901], [0.797, 3.31, 11.304], [10.4, 6.648, 6.458], [6.131, 1.59, 6.582], [0.991, 5.736, 10.454], [9.911, 7.634, 17.289], [1.228, 3.154, 5.506], [1.347, 4.743, 11.702], [7.602, 1.926, 7.141], [0.953, 1.858, 6.467], [9.809, 7.764, 10.383], [5.069, 4.354, 5.95], [8.917, 5.579, 9.787], [5.533, 10.155, 10.736], [2.824, 1.53, 15.203], [2.431, 1.623, 7.077], [10.278, 2.245, 7.522], [0.619, 1.737, 11.514], [8.277, 1.356, 10.946], [3.51, 1.493, 8.269], [5.62, 2.829, 5.63], [5.017, 1.381, 7.735], [8.51, 7.763, 11.352], [6.799, 5.229, 11.656], [8.871, 6.285, 5.971], [3.857, 5.914, 11.174], [0.813, 1.061, 10.063], [7.275, 6.494, 6.313], [8.035, 6.344, 12.059], [0.657, 6.594, 13.909], [2.263, 4.556, 7.567], [8.531, 4.134, 7.897], [8.145, 10.363, 10.329], [10.399, 9.663, 6.834], [6.222, 5.468, 5.558], [3.064, 0.186, 9.078], [1.08, 7.807, 12.9], [7.186, 9.444, 6.894], [5.182, 1.679, 17.94], [3.723, 10.732, 23.665], [4.146, 9.35, 18.902], [8.407, 8.677, 16.678], [8.96, 3.086, 21.664], [7.22, 8.292, 23.62], [7.225, 10.735, 23.668], [5.471, 4.333, 23.248], [5.337, 3.127, 19.512], [7.222, 1.675, 22.143], [9.611, 6.61, 14.425], [3.703, 4.349, 19.79], [3.721, 3.04, 23.615], [0.167, 0.933, 18.044], [3.726, 6.92, 22.142], [8.972, 0.556, 21.854], [0.529, 7.264, 19.874], [3.72, 5.483, 23.673], [9.01, 10.278, 17.832], [1.966, 3.079, 21.663], [0.226, 5.479, 23.678], [8.968, 8.333, 21.662], [5.474, 0.557, 21.851], [7.148, 1.864, 19.77], [7.052, 8.071, 13.85], [2.586, 7.585, 17.822], [0.162, 6.124, 18.325], [3.562, 6.969, 20.076], [0.117, 4.542, 19.792], [5.475, 9.585, 23.24], [5.468, 3.083, 21.66], [3.717, 5.892, 18.405], [7.221, 5.484, 23.677], [8.875, 3.533, 19.534], [3.922, 6.52, 16.118], [0.216, 3.037, 23.618], [8.97, 4.334, 23.252], [2.22, 8.43, 19.586], [5.474, 5.804, 21.858], [1.873, 5.0, 18.038], [7.222, 6.923, 22.148], [0.984, 0.442, 16.287], [0.292, 1.987, 19.891], [1.976, 9.582, 23.24], [0.226, 6.917, 22.145], [3.473, 0.617, 18.512], [3.25, 10.184, 16.589], [1.982, 8.329, 21.656], [7.215, 3.041, 23.62], [3.73, 8.29, 23.613], [8.974, 5.807, 21.865], [4.524, 8.471, 16.959], [3.722, 1.671, 22.14], [6.835, 5.426, 17.554], [7.244, 1.978, 16.125], [1.589, 10.287, 18.992], [8.836, 5.214, 18.132], [0.231, 8.288, 23.612], [6.927, 4.424, 19.413], [1.974, 5.801, 21.855], [8.973, 9.586, 23.245], [9.076, 2.311, 17.986], [1.736, 6.632, 15.101], [0.224, 10.728, 23.671], [7.269, 0.991, 17.828], [1.845, 3.461, 19.578], [5.541, 6.917, 18.051], [1.97, 0.553, 21.852], [0.221, 1.669, 22.145], [1.972, 4.333, 23.248], [5.018, 4.29, 17.61], [5.475, 8.332, 21.656], [5.078, 8.715, 15.026], [5.382, 2.996, 15.099], [2.981, 0.55, 12.571], [6.072, 10.126, 13.331], [2.872, 4.574, 15.295], [4.166, 1.222, 12.346], [7.027, 4.456, 13.046], [3.677, 1.833, 20.077], [6.572, 9.575, 17.269], [7.234, 4.361, 15.732], [8.748, 9.405, 14.86], [8.292, 8.83, 13.753], [2.867, 5.929, 15.494], [6.633, 3.061, 15.6], [7.437, 6.866, 16.172], [3.717, 3.042, 16.13], [5.956, 8.987, 14.097], [2.248, 2.297, 17.86], [8.882, 8.812, 12.534], [2.299, 0.513, 15.946], [7.756, 5.924, 14.366]]}, "run_times": ["melt and quench of 2 cells with the learned potential PET-MAD, 64 runs (165 atoms): 2,003 to 8,393 s each on 4 vCPUs (AMD EPYC, Intel Xeon).", "r²SCAN relaxation, 128 runs (165 atoms): 113 to 844 s each on 16 vCPUs (AMD EPYC, Intel Xeon).", "HSE06 single point, 4 runs (165 atoms): 447 to 680 s each on 16 vCPUs (AMD EPYC, Intel Xeon)."]}